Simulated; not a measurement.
{"formula": "Ag2Zn9Al", "space_group": "P4/mmm", "property": "plasma frequency and Fermi velocity", "method": {"name": "r²SCAN", "program": "The DFT code and BoltzTraP2 26.3.1", "known_error": "In our tests on 28 metals, its plasma frequencies missed the measured ones by 13% in the median and were mostly too high, most of all in the magnets Fe and FeSn, at 1.7 and 2.6 times the measured."}, "notes": ["BoltzTraP2 interpolated the bands from 5000 irreducible k-points. The sums over the Fermi surface are at 300 K, without spin–orbit coupling. The plasma frequency is Drude's, unscreened. All electrons are taken to have one mean free path λ, which isn't calculated. Correlations that make electrons heavier are left out."], "values": {"plasma_frequency_eV": 8.35, "rms_fermi_velocity_1e5_m_per_s": 11.8, "resistivity_times_mean_free_path_1e-16_ohm_m2": 8.86, "lowest_plasma_frequency_eV": 7.11, "highest_plasma_frequency_eV": 8.91, "resistivity_times_mean_free_path_along_best_axis_1e-16_ohm_m2": 7.97, "resistivity_times_mean_free_path_along_worst_axis_1e-16_ohm_m2": 11.4}, "structure": {"cell": {"a": 3.873, "c": 11.88}, "sites": [["Ag", "2g", 0, 0, 0.3311], ["Zn", "1c", 0.5, 0.5, 0], ["Zn", "2e", 0, 0.5, 0.5], ["Zn", "2h", 0.5, 0.5, 0.3354], ["Zn", "4i", 0, 0.5, 0.1631], ["Al", "1a", 0, 0, 0]], "relaxed_in": "r²SCAN", "starting_structure": "a calculated one from the Alexandria database"}, "ground_state": {"method": "r²SCAN", "program": "dft", "energy_above_hull_meV_per_atom": 53, "magnetic_order": "none"}, "notes_on_the_results": {"notes": ["The plasma frequency is 8.91 eV in the ab plane and 7.11 along c, with a root mean square of 8.35. On their own k-mesh, these sums have 0.28 states per eV and atom at the Fermi level.", "The resistivity times λ is 7.97 × 10⁻¹⁶ Ω m² in the ab plane and 11.4 along c, with a harmonic mean of 8.86."]}, "run_times": {"this_property": ["r²SCAN single point with band energies (12 atoms, 256 k-points, bands at 56 k-points): 20 s on 4 vCPUs (AMD EPYC).", "r²SCAN single point with band energies, 14 runs (12 atoms, 256 k-points): from 11 s (bands at 126 k-points) to 33 s (bands at 1,250 k-points) on 16 vCPUs (AMD EPYC), summing to 5.4 min.", "BoltzTraP2, band interpolation and Boltzmann transport, 5 runs (12 atoms, 8 bands): from 21 s (56 irreducible k-points) to 50 s (1,836 irreducible k-points) on 4 vCPUs (AMD EPYC), summing to 2.5 min.", "BoltzTraP2, band interpolation and Boltzmann transport (12 atoms, 8 bands, 5,000 irreducible k-points): 2.4 min on 32 vCPUs (AMD EPYC).", "Together these used 2.9 vCPU-hours."]}}